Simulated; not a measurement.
{"formula": "Y3Au4", "space_group": "R-3", "property": "relaxed structure and formation energy", "method": {"name": "r²SCAN", "program": "our DFT code", "known_error": "On alloys and other crystals with few anions or none in our tests, it missed measured formation enthalpies by 0.05 eV per atom and volumes by 1.5% on average. Its competing phases and elements may have used any of our builds. Put on one zero, their energies agreed within 0.13 meV per atom in nine of ten, but about one magnetic run in fifty ended in another state."}, "notes": ["A learned potential took the relaxation's first steps, and DFT finished it. No distortion of lower symmetry was looked for, except any that an order of spins or orbitals brings, so the crystal may be unstable against one.", "The values with spin–orbit coupling rest on a further run, with no atom moved. All the others leave it out. In our tests on six compounds, our DFT code and VASP differed by 0.01 eV per atom on average in the coupling's effect on the formation energy.", "The hull is built from a list of measured and predicted phases of these elements, in the same method. Most of those were relaxed by a learned potential and then loosely by DFT, which in a few left the potential's cell as it was.", "In our tests the cohesive energies of 22 transition metals missed by 0.4 eV per atom on average, and a compound carries its elements' errors in proportion.", "The states at the Fermi level are averaged over about 0.1 eV.", "A label such as Au1 counts that element's sites, in the structure's order.", "The formation energy is relative to hcp Y (ferromagnetic in r²SCAN, unlike the real metal; the moments lower that metal by about 40 meV per Y atom) and fcc Au.", "Our list of phases has no other structure of this formula, so none was compared."], "values": {"formation_energy_eV_per_atom": -0.933, "energy_above_hull_meV_per_atom": 10, "cohesive_energy_eV_per_atom": 4.65, "band_gap_eV": 0.0, "states_at_fermi_level_per_eV_per_atom": 0.45, "unenhanced_sommerfeld_coefficient_mJ_per_K2_per_mol_of_atoms": 1.07, "density_g_per_cm3": 11.2, "volume_Å3_per_atom": 22.34, "magnetic_order": "none", "formation_energy_with_spin_orbit_eV_per_atom": -0.958, "band_gap_with_spin_orbit_eV": 0.0, "states_at_fermi_level_with_spin_orbit_per_eV_per_atom": 0.48, "dimensions_of_bonding": 3, "is_polar": false, "nearest_neighbours_Å": {"Y–Au": 2.89, "Au–Au": 2.99}, "neighbours": {"Y": "9 Au at 2.89 to 3.29 Å and 1 Y at 3.51 Å", "Au1": "6 Y at 2.96 Å and 2 Au at 3.00 Å", "Au2": "8 Au (2 at 3.00 and 6 at 3.58 Å) and 6 Y at 3.10 Å", "Au3": "7 Y at 2.89 to 3.29 Å and 4 Au (1 at 2.99, 2 at 3.07 and 1 at 3.58 Å)"}, "lowest_mixture_of_other_formulas": [{"formula": "Y7Au10", "space_group": "Cmce", "share_of_atoms": 0.809, "formation_energy_eV_per_atom": -0.939, "structure_is_by_analogy": true}, {"formula": "YAu", "space_group": "Cmcm", "share_of_atoms": 0.191, "formation_energy_eV_per_atom": -0.957, "structure_is_from": "the Materials Project"}], "energy_above_that_mixture_meV_per_atom": 10}, "structure": {"cell": {"a": 13.433, "c": 6.005}, "sites": [["Y", "18f", 0.0428, 0.2139, 0.2269], ["Au", "3a", 0, 0, 0], ["Au", "3b", 0, 0, 0.5], ["Au", "18f", 0.0552, 0.2728, 0.7094]], "relaxed_in": "r²SCAN", "before_relaxation": {"source": "a guess, made by putting other elements into another crystal's structure, and relaxing or resizing it with learned potentials", "space_group": "R-3", "cell": {"a": 13.507, "c": 5.998}, "sites": [["Y", "18f", 0.043, 0.2138, 0.2261], ["Au", "3a", 0, 0, 0], ["Au", "3b", 0, 0, 0.5], ["Au", "18f", 0.0542, 0.2717, 0.7112]]}}, "notes_on_the_results": {"notes": ["The relaxed crystal is itself among the listed phases, one built by analogy with a form of Nd₃Au₄.", "No lower state came from starting with parallel or opposed spins."]}, "run_times": {"relaxation_and_ground_state": ["The learned potential PET-MAD, first guess at the structure, which DFT may not use (14 atoms): 20 s on 4 vCPUs (AMD EPYC).", "Our DFT code, r²SCAN single point, 3 runs (14 atoms): from 16 s (112 k-points, light settings) to 29 s (32 k-points, spin-polarised) on 4 vCPUs (AMD EPYC), summing to 66 s.", "Our DFT code, r²SCAN single point, 9 runs: from 7 s to 28 s (both of those: 14 atoms, 112 k-points, spin-polarised, light settings) on 16 vCPUs (AMD EPYC), summing to 2.3 min.", "Our DFT code, r²SCAN relaxation (14 atoms, 135 k-points, 5 steps): 15 s on 16 vCPUs (AMD EPYC).", "Our DFT code, r²SCAN single point with band energies (14 atoms, 175 k-points, bands at 154 k-points): 20 s on 16 vCPUs (AMD EPYC).", "Our DFT code, r²SCAN single point with density of states (14 atoms, 80 k-points, 640-point k-mesh for the density of states): 17 s on 16 vCPUs (AMD EPYC).", "Our DFT code, r²SCAN+SOC single point with density of states (14 atoms, 80 k-points, 640-point k-mesh for the density of states): 51 s on 16 vCPUs (AMD EPYC).", "Together these used 71 vCPU-minutes."]}}